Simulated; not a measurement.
{"formula": "La5Sb2AsN", "space_group": "P4/mmm", "property": "orbital make-up of the electronic states", "method": {"name": "r²SCAN+rVV10, with Löwdin's projections of the states", "program": "our DFT code", "known_error": "In our tests on 61 crystals, our DFT code and VASP agreed within 0.05 eV on a centre and 1 point on a share nine times in ten, but another choice of orbitals often changes a share by 10 to 60% of itself, and typically moves a centre by 0.1 eV, or by 0.3 for an early metal's d and 0.7 for a metal's p."}, "notes": ["Our DFT code projects the states on free atoms' orbitals, made orthogonal by Löwdin's method, and our own script averages over energy, so counts and shares are approximate.", "A shell's centre is the mean energy of the middle 80% of its filled states, over all its element's atoms, and its marks are the means around their 10% and 90% points. Its count includes its share of the bonds, so a formally empty shell has one too.", "What a shell has below the lowest energy that is counted, as in the 2s bands of N, O and F, is left out, so its count can be short.", "Energies are from the Fermi level, and states are counted down to −12 eV, or −17 for Sb 5s and As 4s. A shell may have gaps between its marks, so its centre is a mean and needn't be a level. Weight in a distant band can pull a mark far out, and the centre too.", "Densities of states are of both spins, and are converged to about 5%, except beside narrow peaks and in dips. Those at the Fermi level are averaged over about 0.1 eV, so beside a steep edge they take in its tail.", "The rest of the states lies in shells that aren't named, such as most elements' outer s, or in no orbital, as between the atoms. Most metals' empty p shells aren't projected on, so their neighbours' counts and shares take in part of that weight.", "The d shell of La is wide enough to take in part of the neighbours' states, so its weight in the filled states and at the Fermi level can be too high.", "The f shell of La is empty in the free atom, so its count is mixed in from other states, and its weight in the filled states and at the Fermi level depends much on the projection.", "These states are calculated without spin–orbit coupling, which would split Sb 5p."], "caution": "The crystal's structure or ground state is in some doubt; see the notes after the results.", "structure": {"cell": {"a": 4.751, "c": 11.902}, "sites": [["La", "1a", 0, 0, 0], ["La", "2e", 0, 0.5, 0.5], ["La", "2h", 0.5, 0.5, 0.244], ["Sb", "2g", 0, 0, 0.2857], ["As", "1c", 0.5, 0.5, 0], ["N", "1d", 0.5, 0.5, 0.5]], "relaxed_in": "r²SCAN+rVV10", "starting_structure": "a calculated one from the Alexandria database"}, "values": {"filled_shells": {"La 5d": {"electrons_per_atom": 1.9, "centre_eV": -2.26, "lower_mark_eV": -6.1, "upper_mark_eV": -0.2}, "La 4f": {"electrons_per_atom": 0.2, "centre_eV": -2.07, "lower_mark_eV": -4.3, "upper_mark_eV": -0.3}, "Sb 5s": {"electrons_per_atom": 1.5, "centre_eV": -9.36, "lower_mark_eV": -9.6, "upper_mark_eV": -9.2}, "Sb 5p": {"electrons_per_atom": 3.7, "centre_eV": -2.62, "lower_mark_eV": -3.5, "upper_mark_eV": -2.0}, "As 4s": {"electrons_per_atom": 1.5, "centre_eV": -10.28, "lower_mark_eV": -10.4, "upper_mark_eV": -10.2}, "As 4p": {"electrons_per_atom": 3.8, "centre_eV": -2.3, "lower_mark_eV": -3.2, "upper_mark_eV": -1.9}, "N 2p": {"electrons_per_atom": 3.8, "centre_eV": -3.1, "lower_mark_eV": -4.2, "upper_mark_eV": -1.5}}, "states_at_the_fermi_level_per_eV_per_atom": 0.7, "mean_states_per_eV_per_atom_in_ranges_from_the_fermi_level": {"−1.5 to 0 eV": 0.27, "−0.3 to 0 eV": 0.73, "0 to 0.3 eV": 0.67, "0 to 1.5 eV": 1.7}, "shares_at_the_fermi_level_percent": {"La 5d": 85, "La 4f": 8, "Sb 5p": 2, "As 4p": 1, "N 2p": 1, "the rest": 4}, "states_at_the_fermi_level_per_eV_per_atom_of_its_element": {"La 5d": 1.07, "La 4f": 0.096, "Sb 5s": 0.005, "Sb 5p": 0.061, "As 4s": 0.001, "As 4p": 0.06, "N 2p": 0.049}}, "ground_state": {"method": "r²SCAN+rVV10", "program": "our DFT code", "energy_above_hull_meV_per_atom": 103, "magnetic_order": "none", "kind_of_order_is_decided_in_this_method": false}, "notes_on_the_results": {"notes": ["Within 1.5 eV of the Fermi level the density of states, per eV and atom and averaged over about 0.1 eV, is highest (6.24) at +1.40 eV. Unaveraged, it is under 0.002, as in a gap or a very light band, from about −1.12 to −0.87 eV.", "The remaining notes are on the crystal's structure and ground state.", "The magnetic order is undecided, since the lowest states are too close to rank with confidence."]}, "run_times": {"this_property": ["Our DFT code, r²SCAN+rVV10 single point with density of states (9 atoms, 192 k-points, 1,176-point k-mesh for the density of states): 18 s on 16 vCPUs (AMD EPYC)."]}}